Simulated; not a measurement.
{"formula": "CsLiThBr6", "space_group": "P-31c", "property": "Bader charges", "method": {"name": "r²SCAN+rVV10, with Bader's analysis of the density", "program": "our DFT code", "known_error": "In our tests on over 100 crystals, our DFT code's and VASP's mean charges of an element differed by 0.01 e in the median, and by about 0.3 e at most, in perchlorates, where our DFT code's match a calculation with all the electrons."}, "notes": ["A Bader charge is not an oxidation state: in a salt it's usually smaller, and in an alloy it also counts how the atoms share the space.", "Our own script averages the atoms' charges, and gives any maximum of the density on a bond between two like atoms of a non-metal or metalloid to those atoms.", "The values leave out spin–orbit coupling.", "The remaining notes are on the crystal's structure and ground state.", "The gap of a halide in r²SCAN+rVV10 is typically 25 to 35% too narrow, by our tests.", "With spin–orbit coupling a gap in r²SCAN+rVV10 is usually too narrow, so it needn't be nearer the real one than the gap without."], "values": {"mean_charges_e": {"Cs": 0.88, "Li": 0.91, "Th": 2.47, "Br": -0.71}, "mean_basin_volumes_Å3": {"Cs": 39.7, "Li": 4.0, "Th": 21.3, "Br": 42.3}}, "structure": {"cell": {"a": 7.158, "c": 16.175}, "sites": [["Cs", "2b", 0, 0, 0], ["Li", "2c", "1/3", "2/3", 0.25], ["Th", "2d", "2/3", "1/3", 0.25], ["Br", "12i", 0.0098, 0.3706, 0.1497]], "relaxed_in": "r²SCAN+rVV10", "starting_structure": "a calculated one from the Alexandria database"}, "ground_state": {"method": "r²SCAN+rVV10", "program": "our DFT code", "energy_above_hull_meV_per_atom": 54, "magnetic_order": "none"}, "notes_on_the_results": {"notes": ["The basins leave out 11% of the cell, where the density is under 0.001 electrons per bohr³."]}, "run_times": {"this_property": ["Our DFT code, r²SCAN+rVV10 single point with Bader charges (18 atoms, 75 k-points): 20 s on 16 vCPUs (Intel Xeon)."]}}